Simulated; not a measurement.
{"formula": "LiBaAlP2", "space_group": "C2/m", "property": "refractive index and optical absorption", "method": {"name": "r²SCAN by independent particles, moved to HSE06's gap, without excitons, local fields, phonons or spin–orbit coupling", "program": "dft", "known_error": "In our tests on 54 crystals with direct gaps over 1.2 eV, it missed the refractive index measured below the gap by 3% on average, while Abbe numbers were about a quarter too high, and absorption near the edge was often only half the measured."}, "notes": ["The onsets share the error of HSE06's gap. In our tests on 150 semiconductors to which it gave 1 to 4 eV, HSE06 missed the measured gap by 0.3 eV on average, and was up to about 1 eV too narrow in ionic ones.", "Coordinates of k are in the reciprocal axes of the conventional cell."], "caution": "Some of these results are doubtful; see the notes after them.", "structure": {"cell": {"a": 13.08, "b": 4.068, "c": 9.894, "beta": 122.26}, "sites": [["Li", "4i", 0.151, 0, 0.4339], ["Ba", "4i", 0.3233, 0, 0.8553], ["Al", "4i", 0.4686, 0, 0.3274], ["P", "4i", 0.0525, 0, 0.8285], ["P", "4i", 0.3391, 0, 0.4252]], "relaxed_in": "r²SCAN", "starting_structure": "a calculated one from the Alexandria database"}, "values": {"refractive_index_at_long_wavelengths": 2.79, "electronic_permittivity": 7.79, "refractive_index_at_589_nm": 3.16, "refractive_index_at_589_nm_by_polarisation": {"at 11° from a": 3.06, "along b": 3.13, "at 43° from c": 3.29}, "birefringence_at_long_wavelengths": 0.127, "birefringence_at_589_nm": 0.233, "abbe_number": null, "onset_of_direct_absorption_at_1_per_μm_eV": 2.13, "onset_above_band_gap_eV": 0.67, "onset_of_direct_absorption_at_10_per_μm_eV": 2.76, "direct_absorption_at_589_nm_per_μm": 0.87, "efficiency_of_an_ideal_solar_cell_0.5_μm_thick_by_direct_absorption_percent": 20.6}, "ground_state": {"method": "r²SCAN", "program": "dft", "energy_above_hull_meV_per_atom": 0, "magnetic_order": "none"}, "notes_on_the_results": {"notes": ["Every transition is moved up by 0.37 eV, which makes the least direct gap 1.55 eV, as in HSE06. The band gap in HSE06 is 1.45 eV, and without phonons nothing is absorbed between the two.", "The transition across r²SCAN's least direct gap, at a point near k = (0.8, 0, −0.07), is weak: its Kane energy 2|p|²/m is 0.17 eV, as a mean over polarisations. The first transition at that point whose mean Kane energy is 1 eV or more lies 1.96 eV higher.", "Direct absorption that is under 1 per μm, but can still matter in a thick piece, begins at the least direct gap of 1.55 eV.", "Some polarisation reaches 1 per μm at 1.57 eV, and at 2.29 eV all of them do, a spread of 0.72 eV. The first polarisation lies along b and the last at 23° from c, 90° apart. In between, the strongest absorption falls back to 1.3 per μm, at 2.10 eV.", "Up to 9 eV, the mean ε₂, smoothed by 0.1 eV, has a peak of 15 at 5.2 eV.", "Light of 589 nm lies above the direct gap, so the index there is the real part of a complex one, which we haven't tested and which can change fast with the wavelength. The mean index rises by 0.3217 from 656 to 486 nm, for an Abbe number of 6.7, which doesn't count, since the crystal absorbs at or near those wavelengths.", "Sunlight (AM1.5G) offers 30.7 mA/cm² above the band gap of 1.45 eV, of which a film 500 nm thick on a mirror, with no reflection at its front, absorbs 19.6 by direct transitions. With only the radiative loss of a perfect absorber with that gap, a film's efficiency would be 20.6%.", "The remaining notes are on the crystal's structure and ground state.", "At its size, the gap in r²SCAN is typically 20 to 40% too narrow, by our tests, and can be under half the real one."]}, "run_times": {"this_property": ["HSE06 single point with band energies (10 atoms, 81 k-points, bands at 9 k-points): 11 s on 16 vCPUs (AMD EPYC).", "r²SCAN single point with independent-particle optics (10 atoms, 108 k-points, 79 bands, k·p interpolation between the k-points): 60 s on 4 vCPUs (Intel Xeon).", "r²SCAN single point with independent-particle optics (10 atoms, 108 k-points, 1 k-point for the optics, 25 empty bands): 23 s on 4 vCPUs (Intel Xeon).", "Together these used 8.5 vCPU-minutes."]}}